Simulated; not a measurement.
{"formula": "Sr3In2P4", "space_group": "Pnnm", "property": "point defect", "of": {"defect": "Li on Sr's site", "site": ["Sr", "4g", 0.2883, 0.1985, 0]}, "method": {"name": "r²SCAN+rVV10 supercell at one k-point, searched from several starting structures in PBEsol, corrected for its size, and set against HSE06's band edges", "program": "VASP 6.6.1, with our DFT code for the band edges and the permittivity, and pydefect 0.10.1 for the correction", "known_error": "Twenty-four acceptors' levels were 0.26 eV from measured ones on average, and mostly too deep; formation energies were 0.5 eV off for Schottky and Frenkel pairs, nearly all in halides, and a like calculation of neutral oxygen vacancies was 0.8 eV off."}, "notes": ["Only the nearest neighbours are listed, so longer bonds may be left out."], "caution": "Some of these results are doubtful; see the notes after them.", "structure": {"cell": {"a": 6.849, "b": 16.289, "c": 4.297}, "sites": [["Sr", "2a", 0, 0, 0], ["Sr", "4g", 0.2883, 0.1985, 0], ["In", "4g", 0.1341, 0.4146, 0], ["P", "4g", 0.2388, 0.5676, 0], ["P", "4g", 0.2453, 0.8339, 0]], "relaxed_in": "r²SCAN+rVV10", "starting_structure": "a calculated one from the Materials Project"}, "values": {"host_band_gap_eV": 1.33, "stable_charges": [0, -1], "transition_levels": [{"charges": "0/-1", "above_valence_band_eV": 0.02, "below_conduction_band_eV": 1.31, "kind": "shallow acceptor"}], "formation_energy_with_fermi_level_at_valence_band_top_eV": {"+1": 2.12, "0": 1.73, "-1": 1.75}, "formation_energy_with_fermi_level_in_mid_gap_eV": 1.09, "growth_for_these_energies": {"favours_the_defect": "most", "chemical_potentials_from_elements_at_0_K_eV": {"Li": -1.3, "Sr": -2.4}, "in_equilibrium_with": ["solid SrIn₂P₂ from the Materials Project", "solid SrP₃ from the Materials Project", "solid LiSrInP₂ from our own calculations"]}}, "ground_state": {"method": "r²SCAN+rVV10", "program": "our DFT code", "energy_above_hull_meV_per_atom": 0, "magnetic_order": "none"}, "notes_on_the_results": {"notes": ["Charges from +1 to −1 were calculated, in a supercell of 72 atoms whose images lie 11.0 Å apart. There, at one mean-value k-point, away from Γ, VASP relaxed ten defect structures with PBEsol, and then, with r²SCAN+rVV10, the best at each charge that the defect held. A relaxation stops, often at its first step in the second functional, once it is predicted to gain under 4 meV more in the first or 8 meV in the second, and that gain is counted. One that runs out of steps may have up to 50 meV left. The size correction (after Kumagai and Oba) uses a static permittivity of 14.8 to 17.5 by axis. Of two sites it is on the one that is lowest at a charge of −1, by 0.04 eV in PBEsol. Its other charges were started only there, and on another site its levels may differ.", "Aligned by the mean electrostatic potential, HSE06's valence-band top lies 0.27 eV below r²SCAN+rVV10's, and its conduction-band bottom 0.09 eV above r²SCAN+rVV10's, whose gap is 0.97 eV with the supercell's settings. Unless it is said below, a deep level stays put while those edges move, so its depth changes by that edge's shift.", "The level (0/−1) is shallow: no deeper state of its hole was found by a search that began in PBEsol, and a hydrogen-like model with a calculated band mass of 0.38 free-electron masses binds it by roughly 0.021 eV. No positive state was found to be stable in the gap (though the crossing (+1/−1) lies only 0.18 eV inside the valence band).", "At a charge of −1, it has 3 P at 2.64 to 2.83 Å and 2 In at 3.17 Å, where Sr had 6 P at 3.03 to 3.69 Å and 3 In at 3.69 Å (of which 1 In is now 4.31 Å away and 3 P are now 3.61 to 4.20 Å away), and lies 0.7 Å off the site.", "At a charge of +1 it or the atoms near it can rearrange, but the best such structure that was found misses being stable by 0.39 eV where it comes nearest: it has 5 P at 2.72 to 3.67 Å and 1 In at 3.17 Å, where Sr had 6 P at 3.03 to 3.69 Å and 3 In at 3.69 Å (of which 2 In are now 4.13 Å away and 1 P is now 4.02 Å away), and lies 0.5 Å off the site, and 2 P atoms have moved 1.1 Å towards the defect's site, and two P have formed a bond of 2.29 Å.", "The remaining notes are on the crystal's structure and ground state.", "Learned potentials relaxed some other structures of this formula and put them higher, and DFT didn't calculate them, so one may still be lower.", "At its size, the gap in r²SCAN+rVV10 is typically 20 to 40% too narrow, by our tests, and can be under half the real one."]}, "run_times": {"this_property": ["Our DFT code, r²SCAN single point, 2 runs (18 atoms): 14 s (24 k-points) and 25 s (84 k-points) on 4 vCPUs (AMD EPYC).", "Our DFT code, r²SCAN single point with band energies (18 atoms, 24 k-points, bands at 44 k-points): 10 s on 16 vCPUs (AMD EPYC).", "Our DFT code, r²SCAN single point with band energies (18 atoms, 24 k-points, bands at 4 k-points): 10 s on 4 vCPUs (AMD EPYC).", "Our DFT code, HSE06 single point (18 atoms, 30 k-points): 86 s on 32 vCPUs (AMD EPYC).", "Our DFT code, r²SCAN single point with band energies (18 atoms, 64 k-points, bands at 4 k-points): 21 s on 4 vCPUs (AMD EPYC).", "Our DFT code, r²SCAN DFPT Γ-point phonons, permittivity and Born charges with their ground state (18 atoms, 48 k-points, 234-point k-mesh for the density and further k-points of its own for the field's response): 3.0 min on 16 vCPUs (AMD EPYC).", "pydefect, finite-size charge corrections, 10 runs: 2 to 3 s each on 4 vCPUs (AMD EPYC), summing to 22 s.", "Its runs, timed or not, include those on the perfect crystal, and any on an element, but not those behind its hull of competing phases."]}}